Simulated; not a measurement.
{"formula": "CaNi(SeO4)2", "space_group": "R-3", "property": "phonon spectrum", "method": {"name": "harmonic phonons by finite displacements in r²SCAN+U", "program": "Our DFT code for the forces and phonopy 4.13 for the interpolation, with our own scripts for the force constants and sums", "known_error": "In our tests of r²SCAN, 11 of 136 crystals with a measured structure had an imaginary mode, and in 7 crystals whose lowest mode was at 20i to 73i cm⁻¹, VASP's lay within 9 cm⁻¹ of it."}, "notes": ["The force constants are from frozen waves at 4 distinct wavevectors, on a superlattice that is at least 9 Å across.", "The LO–TO splitting is from Born charges and ε∞ found by perturbation theory in our DFT code with PBEsol+U, on the crystal as relaxed in PBEsol+U, with a U of 6.2 eV on Ni, so the longitudinal modes and the highest frequency are less sure than the rest.", "The optical frequencies at Γ are without the shift of the longitudinal modes.", "The zone's boundary is listed only where a wave doubles the cell.", "The dispersion's lines are in the reciprocal axes of the conventional cell, and run from Γ up to the wave that doubles the primitive cell. A point with * is interpolated, which is least sure for the lowest branches, and can make a real mode imaginary. At ζ = 0 the longitudinal modes have their shift for that direction. On a superlattice under 10 Å across, a low mode with * can be off by half or more, as one was in our test of HfVGe.", "A negative frequency is an imaginary one.", "Wavevectors q are in the reciprocal axes of the conventional cell.", "The remaining notes are on the crystal's structure and ground state.", "In our tests on oxides of divalent Mn or Ni, the gap in r²SCAN with a U was mostly too narrow, by up to 1.8 eV.", "r²SCAN+U can choose the wrong magnetic order, or give one to a crystal that really has none."], "caution": "Some of these results are doubtful; see the notes after them.", "values": {"has_imaginary_modes": true, "most_imaginary_frequency_cm-1": -63, "most_imaginary_at": "Γ", "highest_frequency_cm-1": 919, "optical_frequencies_at_gamma_cm-1": [-63, -63, 100, 123, 123, 135, 135, 168, 199, 199, 217, 232, 232, 311, 318, 337, 337, 374, 374, 407, 442, 443, 443, 445, 445, 828, 837, 850, 850, 851, 851, 869, 898], "highest_longitudinal_frequency_at_gamma_cm-1": 915, "frequencies_at_zone_boundary_cm-1": {"q = (0, 0, 3/2)": [-51, -51, 55, 55, 80, 80, 82, 124, 163, 163, 171, 171, 174, 234, 237, 237, 304, 320, 353, 353, 367, 367, 433, 433, 447, 453, 453, 463, 837, 838, 849, 849, 852, 852, 899, 919], "q = (0, 1/2, 1)": [-42, -23, 45, 49, 112, 113, 123, 151, 156, 175, 177, 190, 194, 200, 224, 232, 255, 297, 337, 362, 363, 383, 401, 424, 444, 467, 470, 471, 829, 833, 854, 858, 864, 865, 886, 914], "q = (1/2, 0, 1/2)": [-28, 2, 45, 80, 92, 115, 131, 151, 156, 160, 177, 192, 196, 200, 212, 240, 253, 300, 344, 344, 373, 375, 416, 418, 454, 454, 459, 486, 830, 832, 854, 857, 873, 874, 876, 909]}, "dispersion_cm-1": {"(ζ, 0, 0)": {"ζ = 0": [-63, 0, 0, 0, 80, 100, 123, 135, 135, 144, 168, 199, 199, 217, 232, 253, 311, 318, 337, 344, 374, 374, 407, 442, 443, 443, 445, 485, 828, 837, 850, 850, 851, 869, 898, 909], "ζ = 3/4*": [-42, 42, 56, 81, 92, 106, 112, 128, 146, 166, 169, 173, 200, 214, 225, 233, 284, 301, 347, 355, 365, 376, 412, 431, 443, 453, 457, 485, 828, 833, 850, 857, 863, 865, 888, 915], "ζ = 3/2": [-42, -23, 45, 49, 112, 113, 123, 151, 156, 175, 177, 190, 194, 200, 224, 232, 255, 297, 337, 362, 363, 383, 401, 424, 444, 467, 470, 471, 829, 833, 854, 858, 864, 865, 886, 914]}, "(ζ, ζ, 0)": {"ζ = 0": [-63, 0, 0, 0, 80, 100, 123, 135, 135, 144, 168, 199, 199, 217, 232, 253, 311, 318, 337, 344, 374, 374, 407, 442, 443, 443, 445, 485, 828, 837, 850, 850, 851, 869, 898, 909], "ζ = 1/3*": [-57, 48, 56, 81, 91, 116, 121, 142, 155, 177, 180, 188, 192, 195, 206, 237, 276, 277, 340, 359, 367, 375, 413, 414, 456, 459, 465, 480, 832, 832, 854, 865, 868, 874, 878, 903], "ζ = 1/2": [-42, -23, 45, 49, 112, 113, 123, 151, 156, 175, 177, 190, 194, 200, 224, 232, 255, 297, 337, 362, 363, 383, 401, 424, 444, 467, 470, 471, 829, 833, 854, 858, 864, 865, 886, 914]}, "(0, 0, ζ)": {"ζ = 0": [-63, -63, 0, 0, 0, 123, 123, 135, 135, 158, 168, 199, 199, 229, 232, 232, 312, 318, 337, 337, 374, 374, 442, 443, 443, 445, 445, 462, 837, 837, 850, 850, 851, 851, 898, 915], "ζ = 3/4*": [-57, -57, 33, 33, 50, 102, 102, 144, 150, 150, 171, 186, 186, 232, 235, 235, 307, 320, 344, 344, 372, 372, 436, 436, 445, 450, 450, 463, 837, 838, 849, 849, 852, 852, 899, 917], "ζ = 3/2": [-51, -51, 55, 55, 80, 80, 82, 124, 163, 163, 171, 171, 174, 234, 237, 237, 304, 320, 353, 353, 367, 367, 433, 433, 447, 453, 453, 463, 837, 838, 849, 849, 852, 852, 899, 919]}}, "density_of_states": {"bin_width_cm-1": 50, "percent_of_modes": [4, 7, 9, 13, 8, 5, 4, 8, 7, 9, 0, 0, 0, 0, 0, 0, 6, 13, 3], "percent_imaginary": 3.2}, "mean_frequency_cm-1": null, "zero_point_energy_meV_per_atom": null, "vibrational_entropy_J_per_K_mol_atoms": null, "isochoric_heat_capacity_J_per_K_mol_atoms": null}, "structure": {"cell": {"a": 4.87, "c": 21.099}, "sites": [["Ca", "3a", 0, 0, 0], ["Ni", "3b", 0, 0, 0.5], ["Se", "6c", 0, 0, 0.2465], ["O", "6c", 0, 0, 0.3246], ["O", "18f", 0.0046, 0.3282, 0.7748]], "relaxed_in": "r²SCAN+U (U = 2.4 eV on Ni)", "starting_structure": "a calculated one from the Alexandria database"}, "ground_state": {"method": "r²SCAN+U", "program": "our DFT code", "energy_above_hull_meV_per_atom": 91, "magnetic_order": "ferromagnetic", "kind_of_order_is_decided_in_this_method": false}, "notes_on_the_results": {"notes": ["There are imaginary modes at 4 of the 4 wavevectors that were calculated. The lowest calculated mode is 63i cm⁻¹ at Γ. It has 62% of its kinetic energy on Ca and 35% on O, and moves the atoms mostly perpendicular to c. Ca moves furthest. So the crystal would distort at 0 K, unless zero-point motion prevents it. Heat can make such a structure stable, which harmonic phonons can't show.", "The sums over the modes don't count as values, since they need every mode to be real. With every imaginary mode, which is 3.2% of all, taken as a real one of the same size, the sums over the zone give a mean frequency of 383 cm⁻¹, a zero-point energy of 71.2 meV per atom, and at 298 K an entropy of 22.4 and a heat capacity of 18.4 J/(K·mol of atoms). The lowest gap in the spectrum runs from 320 to 337 cm⁻¹.", "The forces are those of its calculated ferromagnetic order at 0 K.", "The remaining notes are on the crystal's structure and ground state.", "The magnetic order is undecided, since the lowest states are too close to rank with confidence.", "The gap depends on the order: in r²SCAN+U and on the same k-points, another state, with opposed spins and no net moment, has a gap that is 0.06 eV wider."]}, "run_times": {"this_property": ["Our DFT code, r²SCAN+U single point (12 atoms, 128 k-points, spin-polarised): 19 s on 4 vCPUs (AMD EPYC).", "Our DFT code, r²SCAN+U single point, 59 runs (spin-polarised): from 13 s (12 atoms, 128 k-points) to 43 s (24 atoms, 64 k-points) on 16 vCPUs, summing to 28 min.", "Our DFT code, PBEsol+U single point, 2 runs (12 atoms, spin-polarised): 9 s (81 k-points) and 21 s (320 k-points) on 4 vCPUs (AMD EPYC).", "Our DFT code, PBEsol+U relaxation (12 atoms, 81 k-points, spin-polarised, 6 steps): 15 s on 4 vCPUs (AMD EPYC).", "Our DFT code, PBEsol+U single point with band energies, 2 runs (12 atoms, 320 k-points, spin-polarised): 11 s (bands at 70 k-points) and 11 s (bands at 34 k-points) on 16 vCPUs (AMD EPYC).", "Our DFT code, PBEsol+U single point with band energies (12 atoms, 320 k-points, bands at 7 k-points, spin-polarised): 19 s on 4 vCPUs (AMD EPYC).", "Our DFT code, PBEsol+U DFPT permittivity and Born charges with their ground state (12 atoms, 81 k-points, further k-points of its own for the field's response, spin-polarised): 23 s on 16 vCPUs (AMD EPYC).", "phonopy, phonon spectrum and thermal properties from given force constants (12 atoms): 5 s on 4 vCPUs (AMD EPYC).", "phonopy, phonon density of states from given force constants (12 atoms): 3 s on 4 vCPUs (AMD EPYC).", "phonopy, phonon dispersion from given force constants (12 atoms): 1 s on 4 vCPUs (AMD EPYC).", "Together these used 7.8 vCPU-hours."]}}